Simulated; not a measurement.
{"formula": "Ba7Mg2Au2", "space_group": "Cmmm", "property": "Mössbauer parameters", "of": {"nucleus": "197Au"}, "method": {"name": "r²SCAN", "program": "dft", "known_error": "Those of linear gold(I) were 11 to 38% too small, and those of square-planar gold(III) up to 1.9 mm/s off, most of all where the measured one is near zero. These runs use the DFT code's usual PAW data, as the ground state did."}, "notes": ["The hyperfine field rests on the calculated magnetic order, leaves out its orbital and dipolar parts, which can be as large, and isn't given as a value. It has hardly been tested at this nucleus, and may be several times off.", "Spin–orbit coupling is left out, which can move the gradients at and beside Au. In our tests it moved some heavy elements' by next to nothing, and Bi's in Bi₂Se₃ by over half.", "The gradients are those of the magnetic state, whose order, uneven filling of the orbitals or slight distortion can give a site a gradient or an asymmetry that the structure's symmetry forbids.", "A range runs over a site's atoms, which the magnetic state makes differ.", "The line was fitted to shifts from −1.47 to +2.45 mm/s, so one outside that range may be further off.", "The remaining notes are on the crystal's structure and ground state.", "r²SCAN can give a metal moments that are too large, or that the real one lacks, and can choose the wrong order."], "caution": "The crystal's structure or ground state is in some doubt; see the notes after the results.", "structure": {"cell": {"a": 9.508, "b": 13.129, "c": 8.289}, "sites": [["Ba", "2a", 0, 0, 0], ["Ba", "4l", 0, 0.5, 0.2427], ["Ba", "8m", 0.25, 0.25, 0.2557], ["Mg", "4h", 0.1599, 0, 0.5], ["Au", "4i", 0, 0.2895, 0]], "relaxed_in": "r²SCAN", "starting_structure": "a calculated one from the Alexandria database"}, "values": {"sites": {"Au": {"isomer_shift_mm_per_s": null, "quadrupole_splitting_mm_per_s": {"from": -1.82, "to": -1.54}, "Vzz_1e21_V_per_m2": {"from": -17.2, "to": -14.5}, "asymmetry": {"from": 0.04, "to": 0.12}, "contact_hyperfine_field_T": null}}}, "ground_state": {"method": "r²SCAN", "program": "dft", "energy_above_hull_meV_per_atom": null, "magnetic_order": "ferrimagnetic"}, "notes_on_the_results": {"notes": ["The parameters are for atoms at rest. Velocities are for the γ ray of 77.3 keV. The splitting has the sign of eQVzz, for the ground level's tabulated quadrupole moment Q of +547 mb (Stone, IAEA, INDC(NDS)-0833, 2021).", "At Au the isomer shift comes out as +7.95 to +7.97 mm/s.", "At Au the calculation gives a contact hyperfine field of +10.9 to +20.7 T, counted as positive along the crystal's net spin moment.", "By Löwdin's projections in the DFT code, Au's d orbitals hold 9.67 electrons, and dxy + dx²−y² − (dxz + dyz)/2 − dz² is −0.02, with z along the axis of Vzz. These counts move charge from anions to cations, so they compare only between sites with like neighbours, and to about 0.03 electron. A positive imbalance makes Vzz more positive, but uneven p orbitals, which aren't counted, often outweigh it.", "The isomer shift is against a source in Pt, from the density at the nucleus by a straight line that is fitted to the measured shifts of 12 sites. It misses those by nearly a fifth of their range, so the shift isn't given as a value.", "The remaining notes are on the crystal's structure and ground state.", "In its magnetic order, a distortion shifts atoms by up to 0.02 Å, which is averaged out in the structure that is given.", "We don't give the energy above the hull, which is in doubt."]}, "run_times": {"this_property": ["r²SCAN single point with electric field gradients (22 atoms, 196 k-points, spin-polarised): 27 min on 16 vCPUs (Intel Xeon).", "r²SCAN single point with electric field gradients on a coarser k-mesh as a check (22 atoms, 90 k-points, spin-polarised): 12 min on 16 vCPUs (Intel Xeon).", "r²SCAN single point, with its SCF unconverged (22 atoms, 90 k-points, spin-polarised): 19 min on 16 vCPUs (Intel Xeon).", "r²SCAN single point (22 atoms, 90 k-points, spin-polarised): 43 min on 32 vCPUs (Intel Xeon).", "Together these used 38 vCPU-hours."]}}